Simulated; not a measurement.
{"subject": "GaAs with Be on 3.12% of the Ga sites (6.9×10²⁰ cm⁻³)", "series": ["Dopants on 3.12% of the Ga sites of GaAs (6.9×10²⁰ cm⁻³)", "Be on Ga in GaAs"], "host": {"name": "GaAs", "space_group": "F-43m", "conventional_vectors_ang": {"a": [5.668, 0.0, 0.0], "b": [0.0, 5.668, 0.0], "c": [0.0, 0.0, 5.668]}, "about": "Its lattice was relaxed beforehand in our DFT code, with r²SCAN.", "conduction_edge_at": "Γ", "valence_edge_at": "Γ"}, "cell": {"about": "One neutral dopant in a periodic cell with the undoped lattice, so the dopants form an ordered array, all of them substitutional, with no pairs, clusters or compensating defects. It doesn't show whether so much can be dissolved, or how much of it would be active in a real sample. In particular, one neutral dopant can't form a negative DX centre by taking another's electron.", "formula": "Ga31As32Be", "nearest_dopants_apart_ang": 11.3, "vectors_ang": [[11.336, 0.0, 0.0], [0.0, 11.336, 0.0], [0.0, 0.0, 11.336]]}, "structure": {"method": "r²SCAN in VASP 6.6.1 (our patched build), on a k-mesh of 3×3×3, through Γ, with our own optimiser. PBEsol first relaxed 6 starts with no symmetry in a cell of 64 atoms: the dopant on its site, with its neighbours moved out or in, with a bond broken in either of two ways, and shaken. r²SCAN then relaxed the lowest few there, each with the symmetry that it nearly had, and the best once more with no symmetry and a bond stretched. A form with less symmetry is taken only if it's lower by about 0.03 eV. In r²SCAN, a dopant whose valence differs from the replaced atom's began with a moment, and unless one is given lost it, or was lower without it. A hybrid's own relaxation, which wasn't run, might trap a carrier that this leaves free.", "site": "Ga site, beside 4 As", "point_group": "-43m", "keeps_the_site's_symmetry": true, "dopant's_move_ang": 0.0, "bonds_ang": ["As 2.299", "As 2.299", "As 2.299", "As 2.299"], "the_replaced_atom's_bonds_ang": ["As 2.454", "As 2.454", "As 2.454", "As 2.454"], "atoms_near_the_dopant_ang": ["Be 0.000 0.000 0.000", "As -1.327 1.327 -1.327", "As -1.327 -1.327 1.327", "As 1.327 1.327 1.327", "As 1.327 -1.327 -1.327", "Ga 0.026 2.796 2.796", "Ga -0.026 2.796 -2.796", "Ga -0.026 -2.796 2.796", "Ga 0.026 -2.796 -2.796", "Ga 2.796 0.026 2.796", "Ga 2.796 -0.026 -2.796", "Ga 2.796 2.796 0.026", "Ga 2.796 -2.796 -0.026", "Ga -2.796 -0.026 2.796", "Ga -2.796 0.026 -2.796", "Ga -2.796 2.796 -0.026", "Ga -2.796 -2.796 0.026"]}, "lattice_strain": {"method": "r²SCAN in VASP 6.6.1 (our patched build): the doped cell's stress, less the undoped cell's and corrected for the plane waves' cutoff and the forces left on its atoms, over the host's stiffness. This is the strain that would free the cell, to first order, averaged over the dopant's orientations. It includes the free carriers' own effect. The bands below are at the undoped lattice, and the gap's further change is the undoped host's under this strain, in r²SCAN.", "known_error": "Against measured lattices, for 17 dopants in Si, Ge, diamond, GaAs, GaSb and two oxides, the median error in the strain over the dopants' density was 0.25 Å³, or 9%, with every sign right, which passed our check. In those oxides, Nb's in SrTiO₃ was 1% too large, and Sn's in In₂O₃ 37% too small. It has no layered host.", "mean_linear_strain_percent": -0.293, "linear_strain_over_the_dopants'_density_ang3": -4.27, "gap's_further_change_eV": 0.07}, "bands": {"method": "Each method is a self-consistent run in VASP 6.6.1 (our patched build) on the structure above, with a Gaussian smearing of 0.08 eV and no spin–orbit coupling. Our own script unfolds its orbitals by projecting them on the host's Bloch states. A doped cell's band edge is where most of the weight of the host's edge state has gone, so the dopant's own states may lie in the gap beyond it. Where the dopant splits degenerate states, an edge or valley is the mean of those that fold onto one k-point of the cell. Changes are from the same cell with no dopant, and an edge's own shift is against the mean potential at the cores of the host's atoms beyond the dopant's neighbours. A share on an atom is that of the weight within all the atoms' spheres. Carriers count as free where over half of their orbital (or 35%, if that gives a whole number of them) lies on the host's few states nearest the edge, or nearly all on its nearest dozen, and the edge itself holds some. Two filled orbitals that share one such state evenly count as one. The plane waves reach 430 eV, with the PAW files As_GW, Be_GW and Ga_d_GW. The undoped host's Fermi surface for that many carriers comes from fine k-meshes of its primitive cell, in the same method, at 0 K, and gives the rigid bands' values. The unfolded band's shift and slope at 4 pairs of k-points then give the values with the dopant, and those with the same carriers in a uniform background in its place. Those points lie away from the array's Bragg planes, on HSE06's surface for the nearest of 0.5, 1, 2 or 3 carriers in the cell. An ordered array also slows an orbital just by mixing in the host's states that it folds nearby, as a random alloy wouldn't. So the slope is divided by that which the same mixture of up to 14 of the nearest would have in the rigid bands. The Fermi level and the edges keep the array's repulsion between those states, except among nearly level ones, whose mean is taken. The optical mass is ne²/ε₀ωp², with ωp unscreened, so a measured plasma edge lies lower by about √ε∞. It has no enhancement by phonons. None of these functionals has the carriers' dynamical screening, which narrows a real doped crystal's gap, and only the hybrid has part of their exchange. The absorption edge is the lowest vertical transition that the carriers don't block, whether or not it's allowed, with no excitons or band tails. The band that holds no carriers is taken to shift as its edge does. The array folds host states near the valence edge onto each other, and the dopant's self-consistent potential mixes them. The scattering potential is the root-mean-square matrix element between those that first become nearly level, about 0.27 eV from the edge and 0.55 Å⁻¹ apart, times the cell's volume. Where a second band is nearly level at the same wavevector, the mean includes the element with it too, which may be zero by symmetry. In the Born approximation the rate of scattering between them goes as its square. It isn't a mobility, and says nothing of scattering between other states. It's left out where the dopant mixes them strongly with further levels.", "known_error": "The masses missed our check against measured plasma energies: for 10 pairs of host and dopant, HSE06's median error was 32%, and the meta-GGAs' 19 to 34%. In HSE06, Mo in In₂O₃ got no mass, and counts as a miss. P in Ge was within 1%, Sn in In₂O₃ about 10% too light, C in GaAs 45% too heavy, and Nb in SrTiO₃ 65% too light. Two labs' masses for Al in ZnO themselves differ by a factor of 1.8. The rise of the absorption edge, or of the Fermi level over the valence edge, missed our check: for 10 donors in oxides and GaN, HSE06's was always above the measured one, by a median of 0.24 eV, or 82%, and the meta-GGAs' by 0.23 to 0.29 eV. It had the right order in 39 of the 41 pairs of one lab's samples that differ by over 0.05 eV. The gap's narrowing by carriers missed our check: for Si in β-Ga₂O₃ and Zn in GaAs, HSE06 gave only about 12% of that inferred from measurements, and the meta-GGAs about 5%. In our tests on F in ZnO and Al in Si, a cutoff of 620 eV with finer grids moved the meta-GGAs' change of gap, Fermi level and mass by at most 1%. For Al in 54 atoms of Si, a finer k-mesh moved HSE06's by 3%, 1% and under 1%. The array's shape matters. For 147 dopants in two shapes of cell, scaled to one concentration, r²SCAN's change of gap differed by a median of 0.012 eV (28% of it), and for one in ten by over 0.04 eV, or more than its own size. Between two shapes of cell, for 120 donors and acceptors in r²SCAN, the dopant's effect on the Fermi level differed by a median of 0.006 eV (2% of its depth), and for one in ten by over 0.04 eV (9%). Its effect on the mass differed by under 4% of the mass for nine in ten. ", "HSE06, a screened hybrid": {"k_mesh": "2×2×2, shifted off Γ", "spin": "It was run without spin.", "outcome": "Each dopant gives 1 free hole to the host's valence band, or 6.9×10²⁰ cm⁻³.", "undoped_gap_eV": 1.304, "gap_change_eV": 0.002, "conduction_edge": {"shift_eV": 0.072, "weight_kept_percent": 98, "on_the_dopant_percent": 0.5}, "valence_edge": {"shift_eV": 0.069, "weight_kept_percent": 99, "on_the_dopant_percent": 0.5}, "next_valleys": [{"band": "conduction", "at": "L", "from_the_edge_when_undoped_eV": 0.411, "change_eV": -0.016}], "free_holes": {"with_the_dopant": {"fermi_level_below_the_valence_edge_eV": 0.229, "fermi_level_below_the_conduction_edge_eV": 1.535, "absorption_edge's_rise_eV": 0.413, "optical_mass_in_electron_masses": 0.399, "unscreened_plasma_energy_eV": 1.54}, "undoped_in_a_uniform_background": {"gap_change_eV": -0.017, "fermi_level_below_the_valence_edge_eV": 0.232, "absorption_edge's_rise_eV": 0.397, "optical_mass_in_electron_masses": 0.395, "unscreened_plasma_energy_eV": 1.55}, "undoped_with_rigid_bands": {"fermi_level_below_the_valence_edge_eV": 0.228, "absorption_edge's_rise_eV": 0.41, "optical_mass_in_electron_masses": 0.397, "unscreened_plasma_energy_eV": 1.54, "states_at_the_fermi_level_per_eV_cm3": 4.7e+21}}, "band_at_the_fermi_surface": {"slope_over_the_undoped_band's": 0.99, "at_each_pair_of_k_points": [1.0, 0.99, 0.99, 0.99], "with_only_the_seven_nearest_put_down_to_the_array": 0.99, "with_the_array's_own_slowing": 0.99, "weight_kept_percent": 99, "on_the_dopant_percent": 0.7, "mostly_in_its_shell": "p", "on_the_replaced_atom_when_undoped_percent": 0.9}, "scattering_potential_for_holes_eV_ang3": 20.0}, "r²SCAN, a meta-GGA": {"k_mesh": "6×6×6, shifted off Γ", "spin": "It was run without spin.", "outcome": "Each dopant gives 1 free hole to the host's valence band, or 6.9×10²⁰ cm⁻³.", "gap_change_eV": 0.03, "conduction_edge": {"shift_eV": 0.076, "weight_kept_percent": 97, "on_the_dopant_percent": 0.5}, "valence_edge": {"shift_eV": 0.045, "weight_kept_percent": 99, "on_the_dopant_percent": 0.5}, "next_valleys": [{"band": "conduction", "at": "L", "from_the_edge_when_undoped_eV": 0.409, "change_eV": -0.019}], "free_holes": {"with_the_dopant": {"fermi_level_below_the_valence_edge_eV": 0.221, "fermi_level_below_the_conduction_edge_eV": 1.178, "absorption_edge's_rise_eV": 0.435, "optical_mass_in_electron_masses": 0.408, "unscreened_plasma_energy_eV": 1.52}, "undoped_in_a_uniform_background": {"gap_change_eV": 0.006, "fermi_level_below_the_valence_edge_eV": 0.224, "absorption_edge's_rise_eV": 0.414, "optical_mass_in_electron_masses": 0.404, "unscreened_plasma_energy_eV": 1.53}, "undoped_with_rigid_bands": {"fermi_level_below_the_valence_edge_eV": 0.225, "absorption_edge's_rise_eV": 0.409, "optical_mass_in_electron_masses": 0.402, "unscreened_plasma_energy_eV": 1.53, "states_at_the_fermi_level_per_eV_cm3": 4.7e+21}, "rigid_bands'_change_with_spin_orbit_coupling": {"fermi_level's_depth_eV": 0.097, "optical_mass_percent": 24}}, "band_at_the_fermi_surface": {"slope_over_the_undoped_band's": 0.99, "at_each_pair_of_k_points": [0.99, 0.99, 0.99, 0.99], "with_only_the_seven_nearest_put_down_to_the_array": 0.98, "with_the_array's_own_slowing": 0.98, "weight_kept_percent": 99, "on_the_dopant_percent": 0.7, "mostly_in_its_shell": "p", "on_the_replaced_atom_when_undoped_percent": 0.9}, "scattering_potential_for_holes_eV_ang3": 20.0}, "TASK, a meta-GGA made for band gaps": {"k_mesh": "6×6×6, shifted off Γ", "spin": "It was run without spin.", "outcome": "Each dopant gives 1 free hole to the host's valence band, or 6.9×10²⁰ cm⁻³.", "gap_change_eV": 0.02, "conduction_edge": {"shift_eV": 0.075, "weight_kept_percent": 97, "on_the_dopant_percent": 0.4}, "valence_edge": {"shift_eV": 0.055, "weight_kept_percent": 99, "on_the_dopant_percent": 0.5}, "next_valleys": [{"band": "conduction", "at": "L", "from_the_edge_when_undoped_eV": 0.337, "change_eV": -0.018}], "free_holes": {"with_the_dopant": {"fermi_level_below_the_valence_edge_eV": 0.232, "fermi_level_below_the_conduction_edge_eV": 1.802, "absorption_edge's_rise_eV": 0.426, "optical_mass_in_electron_masses": 0.399, "unscreened_plasma_energy_eV": 1.54}, "undoped_in_a_uniform_background": {"gap_change_eV": 0.009, "fermi_level_below_the_valence_edge_eV": 0.235, "absorption_edge's_rise_eV": 0.418, "optical_mass_in_electron_masses": 0.396, "unscreened_plasma_energy_eV": 1.55}, "undoped_with_rigid_bands": {"fermi_level_below_the_valence_edge_eV": 0.236, "absorption_edge's_rise_eV": 0.41, "optical_mass_in_electron_masses": 0.394, "unscreened_plasma_energy_eV": 1.55, "states_at_the_fermi_level_per_eV_cm3": 4.6e+21}}, "band_at_the_fermi_surface": {"slope_over_the_undoped_band's": 0.99, "at_each_pair_of_k_points": [0.99, 0.99, 0.99, 0.99], "with_only_the_seven_nearest_put_down_to_the_array": 0.99, "with_the_array's_own_slowing": 0.99, "weight_kept_percent": 99, "on_the_dopant_percent": 0.6, "mostly_in_its_shell": "p", "on_the_replaced_atom_when_undoped_percent": 0.8}, "scattering_potential_for_holes_eV_ang3": 22.0}, "LAK, a meta-GGA made for gaps and bonding": {"k_mesh": "6×6×6, shifted off Γ", "spin": "It was run without spin.", "outcome": "Each dopant gives 1 free hole to the host's valence band, or 6.9×10²⁰ cm⁻³.", "gap_change_eV": 0.014, "conduction_edge": {"shift_eV": 0.067, "weight_kept_percent": 97, "on_the_dopant_percent": 0.4}, "valence_edge": {"shift_eV": 0.053, "weight_kept_percent": 99, "on_the_dopant_percent": 0.6}, "next_valleys": [{"band": "conduction", "at": "L", "from_the_edge_when_undoped_eV": 0.269, "change_eV": -0.011}], "free_holes": {"with_the_dopant": {"fermi_level_below_the_valence_edge_eV": 0.218, "fermi_level_below_the_conduction_edge_eV": 1.646, "absorption_edge's_rise_eV": 0.403, "optical_mass_in_electron_masses": 0.425, "unscreened_plasma_energy_eV": 1.49}, "undoped_in_a_uniform_background": {"gap_change_eV": 0.0, "fermi_level_below_the_valence_edge_eV": 0.221, "absorption_edge's_rise_eV": 0.393, "optical_mass_in_electron_masses": 0.421, "unscreened_plasma_energy_eV": 1.5}, "undoped_with_rigid_bands": {"fermi_level_below_the_valence_edge_eV": 0.222, "absorption_edge's_rise_eV": 0.393, "optical_mass_in_electron_masses": 0.419, "unscreened_plasma_energy_eV": 1.5, "states_at_the_fermi_level_per_eV_cm3": 4.9e+21}}, "band_at_the_fermi_surface": {"slope_over_the_undoped_band's": 0.99, "at_each_pair_of_k_points": [0.99, 0.99, 0.99, 0.99], "with_only_the_seven_nearest_put_down_to_the_array": 0.99, "with_the_array's_own_slowing": 0.99, "weight_kept_percent": 99, "on_the_dopant_percent": 0.7, "mostly_in_its_shell": "p", "on_the_replaced_atom_when_undoped_percent": 0.9}, "scattering_potential_for_holes_eV_ang3": 21.0}, "agreement": "The methods agree on the number of free carriers. At the undoped lattice the gap changes by no more than 0.01 eV in HSE06, and widens in r²SCAN, TASK and LAK. Against the rigid bands', the optical mass changes by no more than 8% in HSE06, r²SCAN, TASK and LAK."}, "run_times": ["PBEsol relaxation of a doped cell in VASP, 6 runs (64 atoms): 249 to 348 s each on 8 vCPUs (AMD EPYC, Intel Xeon).", "r²SCAN relaxation of a doped cell in VASP, 3 runs (64 atoms): 2,685 to 3,920 s each on 32 vCPUs (AMD EPYC).", "r²SCAN bands of the doped cell in VASP (64 atoms): 891 s on 32 vCPUs (AMD EPYC).", "r²SCAN stress of the doped cell in VASP (64 atoms): 1,399 s on 32 vCPUs (AMD EPYC).", "r²SCAN stress of the undoped cell in VASP (64 atoms): 769 s on 32 vCPUs (AMD EPYC).", "r²SCAN bands of the undoped cell in VASP (64 atoms): 922 s on 32 vCPUs (AMD EPYC).", "r²SCAN bands of the undoped cell with carriers in a uniform background in VASP (64 atoms): 942 s on 32 vCPUs (AMD EPYC).", "TASK bands of the doped cell in VASP (64 atoms): 1,221 s on 32 vCPUs (AMD EPYC).", "TASK bands of the undoped cell in VASP (64 atoms): 847 s on 32 vCPUs (AMD EPYC).", "TASK bands of the undoped cell with carriers in a uniform background in VASP (64 atoms): 1,055 s on 32 vCPUs (AMD EPYC).", "LAK bands of the doped cell in VASP (64 atoms): 1,184 s on 32 vCPUs (AMD EPYC).", "LAK bands of the undoped cell in VASP (64 atoms): 983 s on 32 vCPUs (AMD EPYC).", "LAK bands of the undoped cell with carriers in a uniform background in VASP (64 atoms): 703 s on 32 vCPUs (Intel Xeon).", "HSE06 bands of the doped cell in VASP (64 atoms): 6,939 s on 32 vCPUs (AMD EPYC).", "HSE06 bands of the undoped cell in VASP (64 atoms): 6,472 s on 32 vCPUs (AMD EPYC).", "HSE06 bands of the undoped cell with carriers in a uniform background in VASP (64 atoms): 5,517 s on 32 vCPUs (AMD EPYC)."]}